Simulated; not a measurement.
{"material": "amorphous SiO₂/largely crystalline HfO₂ with an oxide layer of Be, at 10.9×10¹⁴ cations/cm²", "family": "thinner and thicker dipole layers between amorphous silica and largely crystalline hafnia", "design": {"dopant": "Be", "codopant": null, "share": 50, "cations": 12}, "added_cations_1e14_per_cm2": {"Be": 10.88}, "method": "Learned potentials made this structure. NEP89 quenched the two films, and PET-MAD relaxed them, and then, with every mass set to 25 u, melted the middle of the stack at 5000 K, held it at 3200 K for 4.5 ps, cooled it to 1400 K in 9 ps and then to 100 K, and relaxed it. r²SCAN at 500 eV (PAW, Γ point, dipole correction) then relaxed it for up to 12 steps, towards 0.12 eV/Å. Atoms tagged 0 stayed where the potentials put them, and those tagged 2 moved as one body. The undoped stacks' and crystalline oxides' values were calculated beforehand in the DFT code, with the same PAW files. A threshold shift is the vacuum step of a blank, which is the same stack with a layer of HfO₂, less this stack's. The blank's layer has as many cations as this one. What HSE06 adds to the blank is taken from a blank with eight. No cell was tested for whether bonds still join the silica to the hafnia.", "check_against_measurements": "At this dose the method failed its check. With La, Al and Y, mean shifts from the blank were 0.37 V off, where predicting no shift gives 0.29, though the three came out in the measured order. From the stack with no layer, which wasn't the check's zero, they were 0.20 V off. The measured values were interpolated or scaled from other doses, and the other elements and quantities are unchecked at this one. No measured shift was compared for Be.", "limits": "There is no silicon channel, gate metal or fixed charge, and the layer was put at the interface by hand. The potentials have no explicit long-range electrostatics. PET-MAD's energies favour large dipoles more than r²SCAN's do, so it probably exaggerates differences between layers. The slab's free faces can set its gap. The melt's height is fixed by an assumed volume for each oxide, which the added thickness mostly repeats.", "note": "This is one small glass. Its step scatters from glass to glass by 0.6 to 1.2 V, depending on the layer, so only the mean of many is a prediction. A state's shares are as the DFT code divides it among the atoms, and another division would give other shares.", "zero_of_the_shifts": "The blank only adds HfO₂ to HfO₂, which should shift nothing, yet its vacuum step lies 0.41 ± 0.05 V from that of the stack with no layer, for an unknown cause. So the zero of these shifts is unsure by about that much, and those from the blank were mostly more negative than the measured ones. This layer's mean shift is negative from the blank and positive from the stack with no layer, so the calculation doesn't show which way it moves a threshold.", "threshold_shift_of_all_cells_V": {"mean": -0.054, "standard_error": 0.084, "cells": 128, "mean_from_the_stack_with_no_layer": 0.356}, "r2SCAN": {"vacuum_step_hafnia_less_silica_eV": -1.747, "slab_gap_eV": 4.404, "highest_filled_state_shares": {"Si": 0.0, "O": 0.95, "Hf": 0.05, "Be": 0.0}, "lowest_empty_state_shares": {"Si": 0.0, "O": 0.43, "Hf": 0.55, "Be": 0.02}, "threshold_shift_V": 0.224, "largest_force_left_eV_per_angstrom": 0.325, "dopants": {"Be": {"effective_coordination_number": 3.24, "oxygen_bond_angstrom": 1.597, "share_of_its_oxygens_on_Si": 0.33, "share_of_its_oxygens_on_Hf": 0.7}}, "Si_O_Si_bridges": 43, "oxygens_on_one_Si": 10, "O_O_bonds": 0}, "structure_from_the_learned_potentials": {"cell_angstrom": [10.5, 10.5, 28.0], "elements": "Si O O O O O O O O O Si Si O Si O O O O O Si O O Si Si Si O O Si O O O O O Si Si Si Si O O O Si O Si O O Si O Si O O O O O O O Si Si O O Si O Si Si O O Si O O O O O Si Hf Hf O Hf Hf O O O Hf O Hf O O O O O O O O O O O Hf Hf O O O O O O O O O O O Hf O O O Hf O Hf Hf O Hf O O Hf O Hf Hf O O Hf O O Hf O O Hf Hf O Hf O O O Hf O Hf O O Hf O Be O O O O O Be O Be Be O O Be Be O Be Be Be Be O Be Be O", "tags": "010010000000111110100001100110100011110101010110101010110010011000011110111212122212222222211122112221121221121212111212122211122111212111121221111111111111111111111111", "positions_angstrom": [[1.001, 0.464, 6.223], [0.588, 9.202, 9.955], [0.733, 9.462, 5.596], [10.414, 1.648, 5.882], [2.32, 9.47, 11.846], [9.079, 9.995, 8.56], [3.467, 5.588, 7.435], [7.79, 6.24, 5.235], [2.524, 7.428, 5.61], [0.857, 7.606, 7.548], [3.625, 1.691, 6.687], [9.263, 5.832, 5.818], [9.385, 2.322, 12.596], [3.899, 9.382, 11.722], [3.517, 2.076, 18.934], [8.294, 9.602, 13.547], [6.256, 5.896, 11.774], [1.061, 4.887, 7.785], [10.477, 10.22, 12.383], [0.24, 6.236, 8.178], [2.949, 3.075, 7.174], [9.174, 3.035, 7.915], [0.988, 7.881, 5.946], [7.572, 5.097, 11.273], [3.629, 2.999, 10.692], [4.939, 6.402, 5.287], [7.831, 2.153, 5.857], [9.904, 2.397, 14.171], [0.067, 6.301, 9.764], [4.55, 7.909, 7.367], [4.789, 2.076, 9.945], [6.599, 3.22, 7.915], [0.977, 0.293, 7.829], [2.572, 4.368, 8.048], [8.038, 2.162, 11.684], [0.026, 10.464, 9.093], [10.455, 6.183, 11.368], [7.868, 9.36, 10.506], [10.41, 6.859, 5.225], [4.171, 7.75, 11.662], [3.802, 6.824, 6.402], [8.098, 2.292, 10.087], [9.294, 2.764, 6.291], [7.753, 4.791, 9.696], [5.089, 1.95, 6.019], [5.686, 7.35, 11.311], [3.009, 4.069, 9.581], [7.906, 3.385, 8.892], [2.407, 2.11, 11.242], [3.947, 0.714, 7.92], [5.986, 3.311, 14.154], [9.305, 6.053, 7.442], [0.06, 1.258, 10.031], [6.349, 5.993, 7.397], [0.817, 5.003, 11.979], [7.533, 9.691, 12.073], [7.565, 9.588, 8.891], [6.233, 4.165, 5.46], [0.385, 7.604, 12.033], [6.339, 5.727, 5.79], [6.504, 0.295, 8.665], [4.948, 0.639, 9.21], [0.777, 9.121, 11.556], [2.498, 0.951, 5.775], [7.126, 8.416, 7.872], [6.422, 2.822, 6.328], [9.533, 4.225, 5.566], [8.88, 5.868, 11.777], [5.809, 7.278, 9.704], [4.398, 3.69, 11.915], [4.51, 10.01, 10.324], [5.906, 7.376, 8.102], [1.676, 3.016, 18.658], [7.09, 0.239, 17.397], [8.799, 4.357, 17.435], [8.666, 7.07, 22.346], [5.514, 8.026, 18.612], [1.663, 8.324, 20.762], [1.558, 9.132, 16.885], [1.666, 0.35, 20.956], [3.415, 9.736, 21.245], [5.165, 8.324, 20.764], [3.696, 5.476, 17.548], [10.419, 5.92, 22.769], [3.415, 3.114, 22.717], [8.666, 5.598, 20.96], [10.416, 8.36, 22.718], [5.164, 3.074, 20.76], [6.912, 3.112, 22.716], [6.915, 8.363, 22.721], [3.417, 0.673, 22.77], [7.063, 5.535, 15.4], [3.02, 4.504, 19.085], [6.488, 8.449, 12.198], [3.416, 4.485, 21.245], [10.416, 9.735, 21.248], [7.387, 6.836, 18.709], [0.021, 8.855, 14.787], [10.416, 3.112, 22.714], [6.915, 0.673, 22.775], [1.666, 3.075, 20.76], [6.361, 8.287, 15.0], [5.517, 1.534, 17.787], [3.416, 5.923, 22.772], [3.159, 9.621, 19.142], [8.665, 8.325, 20.764], [5.168, 0.349, 20.956], [10.455, 0.033, 17.056], [3.846, 0.824, 15.719], [5.164, 5.599, 20.957], [1.866, 6.547, 17.204], [6.915, 9.735, 21.25], [0.063, 9.707, 18.897], [1.667, 7.07, 22.344], [3.54, 0.473, 17.746], [5.43, 6.605, 16.939], [6.961, 5.156, 17.442], [8.665, 0.348, 20.961], [8.79, 1.399, 17.338], [5.166, 1.82, 22.344], [3.961, 3.919, 16.229], [8.665, 1.821, 22.345], [5.165, 7.07, 22.346], [6.914, 5.924, 22.77], [10.256, 7.031, 18.939], [4.711, 9.528, 14.954], [3.291, 8.153, 14.965], [10.416, 0.673, 22.771], [1.667, 1.822, 22.343], [5.535, 4.291, 18.51], [8.522, 9.357, 16.352], [1.659, 8.155, 18.678], [6.914, 4.486, 21.245], [1.238, 4.035, 16.878], [10.417, 4.486, 21.244], [0.163, 4.254, 19.195], [6.857, 9.61, 19.065], [3.691, 7.16, 18.789], [10.424, 5.514, 17.593], [1.668, 5.6, 20.954], [5.156, 2.438, 15.758], [3.412, 8.364, 22.715], [8.665, 3.074, 20.762], [1.476, 7.537, 15.352], [7.203, 0.828, 12.046], [7.256, 3.955, 14.975], [6.895, 3.227, 16.469], [7.218, 3.623, 12.014], [5.031, 9.429, 17.222], [10.156, 0.924, 14.82], [6.506, 0.316, 15.429], [7.464, 9.512, 14.939], [1.596, 5.57, 14.617], [4.957, 2.828, 19.056], [8.484, 2.903, 16.666], [1.486, 1.269, 17.55], [4.536, 10.051, 13.054], [5.649, 3.605, 12.689], [8.764, 7.333, 19.444], [9.929, 6.86, 16.144], [9.421, 8.219, 15.711], [9.941, 10.057, 13.828], [6.266, 6.854, 15.502], [1.072, 1.635, 10.989], [8.778, 3.199, 15.034], [1.418, 4.198, 15.378], [1.117, 4.708, 13.382], [0.777, 3.335, 14.198]]}, "structure_after_r2SCAN": {"cell_angstrom": [10.5, 10.5, 28.0], "elements": "Si O O O O O O O O O Si Si O Si O O O O O Si O O Si Si Si O O Si O O O O O Si Si Si Si O O O Si O Si O O Si O Si O O O O O O O Si Si O O Si O Si Si O O Si O O O O O Si Hf Hf O Hf Hf O O O Hf O Hf O O O O O O O O O O O Hf Hf O O O O O O O O O O O Hf O O O Hf O Hf Hf O Hf O O Hf O Hf Hf O O Hf O O Hf O O Hf Hf O Hf O O O Hf O Hf O O Hf O Be O O O O O Be O Be Be O O Be Be O Be Be Be Be O Be Be O", "tags": "010010000000111110100001100110100011110101010110101010110010011000011110111212122212222222211122112221121221121212111212122211122111212111121221111111111111111111111111", "positions_angstrom": [[1.001, 0.464, 6.223], [0.474, 9.058, 9.915], [0.733, 9.462, 5.596], [10.414, 1.648, 5.882], [2.158, 9.527, 11.717], [9.079, 9.995, 8.56], [3.467, 5.588, 7.435], [7.79, 6.24, 5.235], [2.524, 7.428, 5.61], [0.857, 7.606, 7.548], [3.625, 1.691, 6.687], [9.263, 5.832, 5.818], [9.256, 2.232, 12.518], [3.737, 9.353, 11.584], [2.974, 1.738, 18.65], [7.984, 9.495, 13.527], [6.183, 5.908, 11.772], [1.061, 4.887, 7.785], [10.2, 9.933, 12.387], [0.24, 6.236, 8.178], [2.949, 3.075, 7.174], [9.174, 3.035, 7.915], [0.988, 7.881, 5.946], [7.493, 5.101, 11.277], [3.649, 3.015, 10.634], [4.939, 6.402, 5.287], [7.831, 2.153, 5.857], [9.681, 2.27, 14.102], [0.029, 6.269, 9.765], [4.55, 7.909, 7.367], [4.824, 2.078, 9.939], [6.599, 3.22, 7.915], [0.977, 0.293, 7.829], [2.572, 4.368, 8.048], [7.906, 2.125, 11.634], [0.033, 10.392, 9.089], [10.399, 6.074, 11.354], [7.822, 9.307, 10.495], [10.41, 6.859, 5.225], [3.98, 7.707, 11.531], [3.802, 6.824, 6.402], [8.066, 2.263, 10.055], [9.294, 2.764, 6.291], [7.731, 4.777, 9.711], [5.089, 1.95, 6.019], [5.52, 7.308, 11.26], [2.976, 4.07, 9.569], [7.906, 3.385, 8.892], [2.47, 2.091, 11.206], [3.947, 0.714, 7.92], [5.71, 2.946, 13.984], [9.305, 6.053, 7.442], [0.074, 1.136, 10.094], [6.349, 5.993, 7.397], [0.669, 4.807, 11.914], [7.35, 9.662, 12.012], [7.565, 9.588, 8.891], [6.233, 4.165, 5.46], [0.436, 7.451, 12.063], [6.339, 5.727, 5.79], [6.504, 0.295, 8.665], [4.949, 0.639, 9.193], [0.648, 9.004, 11.524], [2.498, 0.951, 5.775], [7.126, 8.416, 7.872], [6.422, 2.822, 6.328], [9.533, 4.225, 5.566], [8.813, 5.856, 11.791], [5.746, 7.226, 9.679], [4.353, 3.819, 11.806], [4.431, 9.986, 10.236], [5.906, 7.376, 8.102], [1.162, 2.73, 18.449], [6.642, -0.0, 17.24], [8.297, 4.145, 17.245], [8.122, 6.757, 22.104], [4.952, 7.739, 18.362], [1.118, 8.012, 20.519], [1.368, 9.036, 16.715], [1.122, 0.037, 20.714], [2.871, 9.424, 21.003], [4.621, 8.012, 20.521], [3.132, 5.136, 17.321], [9.874, 5.608, 22.527], [2.871, 2.801, 22.474], [8.121, 5.285, 20.718], [9.871, 8.047, 22.476], [4.619, 2.761, 20.518], [6.367, 2.8, 22.473], [6.37, 8.05, 22.479], [2.872, 0.36, 22.528], [6.577, 5.237, 15.181], [2.535, 4.195, 18.897], [6.255, 8.478, 12.086], [2.871, 4.172, 21.003], [9.871, 9.422, 21.006], [6.812, 6.545, 18.492], [-0.399, 8.802, 14.922], [9.872, 2.799, 22.472], [6.37, 0.36, 22.532], [1.122, 2.762, 20.518], [5.938, 8.006, 14.807], [5.034, 1.263, 17.572], [2.872, 5.61, 22.53], [2.713, 9.3, 18.936], [8.12, 8.012, 20.521], [4.623, 0.036, 20.714], [10.011, -0.248, 16.713], [3.399, 0.57, 15.479], [4.62, 5.286, 20.714], [1.361, 6.423, 16.98], [6.371, 9.422, 21.008], [-0.406, 9.368, 18.596], [1.123, 6.757, 22.101], [2.924, 0.131, 17.445], [4.884, 6.297, 16.673], [6.421, 4.87, 17.218], [8.12, 0.036, 20.718], [8.351, 1.135, 17.143], [4.622, 1.507, 22.101], [3.365, 3.615, 15.819], [8.121, 1.508, 22.103], [4.62, 6.757, 22.104], [6.369, 5.611, 22.528], [9.673, 6.733, 18.667], [4.299, 9.281, 14.768], [2.83, 7.971, 14.623], [9.872, 0.36, 22.528], [1.122, 1.509, 22.101], [4.943, 3.951, 18.178], [7.985, 9.049, 16.224], [1.171, 7.936, 18.444], [6.37, 4.173, 21.003], [1.015, 3.939, 16.758], [9.872, 4.173, 21.002], [-0.355, 3.968, 18.938], [6.314, 9.313, 18.843], [3.183, 6.799, 18.563], [9.946, 5.265, 17.332], [1.124, 5.287, 20.711], [4.712, 2.154, 15.546], [2.867, 8.051, 22.473], [8.12, 2.761, 20.519], [1.096, 7.313, 15.143], [7.049, 0.797, 11.971], [6.896, 3.654, 14.834], [6.477, 2.925, 16.283], [7.119, 3.605, 11.994], [4.47, 9.128, 16.968], [9.85, 0.776, 14.72], [6.066, 0.055, 15.288], [7.022, 9.259, 14.823], [1.43, 5.354, 14.514], [4.422, 2.457, 18.759], [8.057, 2.646, 16.522], [0.925, 1.06, 17.286], [4.334, 10.0, 12.937], [5.547, 3.501, 12.598], [8.196, 7.041, 19.185], [9.472, 6.563, 15.809], [8.943, 7.955, 15.589], [9.594, 9.903, 13.787], [5.774, 6.56, 15.281], [1.153, 1.676, 10.862], [8.484, 3.015, 14.922], [1.518, 3.92, 15.277], [0.93, 4.479, 13.324], [0.604, 3.119, 14.156]]}, "run_times": ["melt and quench of 2 cells with the learned potential PET-MAD, 64 runs (168 atoms): 2,757 to 4,748 s each on 4 vCPUs (AMD EPYC, Intel Xeon).", "r²SCAN relaxation, 128 runs (168 atoms): 110 to 756 s each on 16 vCPUs (AMD EPYC, Intel Xeon).", "HSE06 single point, 4 runs (168 atoms): 396 to 638 s each on 16 vCPUs (AMD EPYC, Intel Xeon)."]}